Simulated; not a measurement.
{"formula": "C14H20BN", "space_group": "P2_1/m", "property": "relaxed structure and formation energy", "method": {"name": "r²SCAN+rVV10", "program": "dft", "known_error": "On molecular and organic crystals with hydrogen in our tests, none with a Hubbard U, it put 14 formation energies 0.1 eV per atom below their measured enthalpies, and made volumes 5% too small, on average. Its competing phases and elements may have used any of our builds. Put on one zero, their energies agreed within 0.13 meV per atom in nine of ten, but about one magnetic run in fifty ended in another state."}, "notes": ["The hull is built from a list of measured and predicted phases of these elements, in the same method. Most of those were relaxed by a learned potential and then loosely by DFT, which in a few left the potential's cell as it was.", "The formation energy leaves out zero-point energy, which matters with so much hydrogen.", "The cohesive energy is relative to free atoms, and not to free molecules.", "An organic compound can lie far above the hull and still keep, since its bonds change only over high barriers.", "The groups are judged by their atoms' distances, and leave out bonds to metals.", "A label such as C1 counts that element's sites, in the structure's order.", "The formation energy is relative to graphite, H₂ molecules, α-rhombohedral B and N₂ molecules.", "Our list of phases has no other structure of this formula, so none was compared.", "In a crystal of molecules, the gap in r²SCAN+rVV10 was typically 35 to 45% narrower than by G₀W₀ in our tests."], "values": {"formation_energy_eV_per_atom": -0.109, "energy_above_hull_meV_per_atom": 148, "cohesive_energy_eV_per_atom": 4.71, "band_gap_eV": 2.67, "gap_is_direct": true, "least_direct_gap_eV": 2.67, "density_g_per_cm3": 1.27, "volume_Å3_per_atom": 7.75, "magnetic_order": "none", "covalent_groups_of_non_metals_per_formula_unit": {"C14H20BN": 1}, "dimensions_of_bonding": 0, "is_polar": false, "nearest_neighbours_Å": {"C–H": 1.08, "C–N": 1.34, "B–N": 1.62}, "neighbours": {"C1 and C4": "1 H at 1.08 Å, 1 N at 1.34 to 1.35 Å and 1 C at 1.38 Å (N–C–C 122°)", "C2, C5 and C8": "1 H at 1.08 Å and 2 C at 1.38 to 1.39 Å (C–C–C 119°)", "C3 and C9": "2 H at 1.10 Å (107° apart) and 2 C at 1.53 Å (C–C–C 111°)", "C6 and C11": "1 H at 1.10 Å and 3 C at 1.53 to 1.54 Å", "C7 and C10": "2 H at 1.10 Å (106 to 107° apart), 1 C at 1.54 Å and 1 B at 1.62 to 1.63 Å (C–C–B 107 to 108°)", "H1, H2, H3, H4, H5, H6, H7, H8, H9, H10, H11, H12, H13 and H14": "1 C at 1.08 to 1.10 Å", "B": "1 N at 1.62 Å and 3 C (1 at 1.62 and 2 at 1.63 Å)", "N": "2 C at 1.34 and 1.35 Å (119° apart) and 1 B at 1.62 Å"}, "lowest_mixture_of_other_formulas": [{"formula": "CH4", "space_group": "I-43m", "share_of_atoms": 0.694, "formation_energy_eV_per_atom": -0.258, "structure_is_from": "the Materials Project"}, {"formula": "C", "share_of_atoms": 0.25}, {"formula": "BN", "space_group": "P6_3/mmc", "share_of_atoms": 0.056, "formation_energy_eV_per_atom": -1.409, "structure_is_from": "the Materials Project"}], "energy_above_that_mixture_meV_per_atom": 148}, "structure": {"cell": {"a": 8.299, "b": 6.69, "c": 10.385, "beta": 104.61}, "sites": [["C", "2e", 0.0133, 0.25, 0.0852], ["C", "2e", 0.0827, 0.25, 0.9773], ["C", "2e", 0.4769, 0.25, 0.3151], ["C", "2e", 0.7462, 0.25, 0.9474], ["C", "2e", 0.8074, 0.25, 0.8353], ["C", "2e", 0.8341, 0.25, 0.4519], ["C", "2e", 0.917, 0.25, 0.3354], ["C", "2e", 0.9785, 0.25, 0.85], ["C", "4f", 0.2744, 0.563, 0.5542], ["C", "4f", 0.3467, 0.5535, 0.8048], ["C", "4f", 0.4168, 0.5615, 0.6813], ["H", "2e", 0.029, 0.25, 0.7634], ["H", "2e", 0.0893, 0.25, 0.1863], ["H", "2e", 0.217, 0.25, 0.994], ["H", "2e", 0.3749, 0.25, 0.2241], ["H", "2e", 0.4201, 0.25, 0.3997], ["H", "2e", 0.614, 0.25, 0.9409], ["H", "2e", 0.7217, 0.25, 0.7377], ["H", "2e", 0.9299, 0.25, 0.547], ["H", "4f", 0.0011, 0.6183, 0.6549], ["H", "4f", 0.198, 0.0716, 0.5505], ["H", "4f", 0.2779, 0.087, 0.8032], ["H", "4f", 0.3265, 0.5577, 0.467], ["H", "4f", 0.4509, 0.5494, 0.8946], ["H", "4f", 0.4944, 0.0706, 0.678], ["B", "2e", 0.7703, 0.25, 0.199], ["N", "2e", 0.8478, 0.25, 0.071]], "relaxed_in": "r²SCAN+rVV10", "before_relaxation": {"source": "a measured one from the Crystallography Open Database", "space_group": "P2_1/m", "cell": {"a": 8.44, "b": 6.847, "c": 10.527, "beta": 104.71}, "sites": [["C", "2e", 0.0092, 0.25, 0.0856], ["C", "2e", 0.075, 0.25, 0.9781], ["C", "2e", 0.4816, 0.25, 0.3128], ["C", "2e", 0.7466, 0.25, 0.9508], ["C", "2e", 0.8052, 0.25, 0.8402], ["C", "2e", 0.8302, 0.25, 0.4495], ["C", "2e", 0.9129, 0.25, 0.3354], ["C", "2e", 0.9719, 0.25, 0.8536], ["C", "4f", 0.2757, 0.568, 0.5565], ["C", "4f", 0.3441, 0.5577, 0.8035], ["C", "4f", 0.4142, 0.5658, 0.6821], ["H", "2e", 0.0149, 0.25, 0.7785], ["H", "2e", 0.0812, 0.25, 0.1712], ["H", "2e", 0.1904, 0.25, 0.99], ["H", "2e", 0.392, 0.25, 0.2355], ["H", "2e", 0.4368, 0.25, 0.388], ["H", "2e", 0.6315, 0.25, 0.9408], ["H", "2e", 0.7314, 0.25, 0.7553], ["H", "2e", 0.9121, 0.25, 0.5317], ["H", "4f", 0.0194, 0.6361, 0.6595], ["H", "4f", 0.207, 0.05, 0.5535], ["H", "4f", 0.2779, 0.0622, 0.8016], ["H", "4f", 0.3224, 0.5651, 0.4793], ["H", "4f", 0.434, 0.557, 0.8849], ["H", "4f", 0.4844, 0.0517, 0.6817], ["B", "2e", 0.7695, 0.25, 0.2008], ["N", "2e", 0.8467, 0.25, 0.073]]}}, "measured": ["Measured at 153 K: a = 8.440 Å, b = 6.847 Å, c = 10.527 Å and β = 104.71° (Journal of Organic Chemistry, 2009; COD 4024346). The relaxed volume is 5.2% smaller. In the measured cell, the relaxed fractional coordinates put every atom but H within 0.08 Å of its measured place, and every H within 0.23 Å. A measured place of H is often rough, above all where it was found with X-rays, which hardly see H and put it too near the atom that it is bonded to."], "notes_on_the_results": {"notes": ["DFT reaches this structure both by itself and after a learned potential has taken the relaxation's first steps. No distortion of lower symmetry was looked for, except any that an order of spins or orbitals brings, so the crystal may be unstable against one.", "Its volume ends 5% smaller than in the measured structure from which it began. The calculation leaves out thermal and zero-point expansion.", "The strongest bonds, judged by their lengths, form separate C₁₄H₂₀BN groups, and the shortest contact between those is H–H at 2.18 Å. Between atoms other than H it is C–C at 3.41 Å.", "No moments survive from a start with parallel spins.", "The band gap is direct, at the zone-boundary point k = (0.5, 0, −0.5). Here k is in the reciprocal axes of the conventional cell."]}, "run_times": {"relaxation_and_ground_state": ["The learned potential PET-MAD, first guess at the structure, which DFT may not use (72 atoms): 48 s on 4 vCPUs (Intel Xeon).", "r²SCAN+rVV10 single point, 2 runs (72 atoms, 18 k-points, spin-polarised): 9 to 13 s each on 16 vCPUs (AMD EPYC).", "r²SCAN+rVV10 relaxation, 4 runs (72 atoms): from 10 s (12 k-points, 5 steps) to 20 s (72 k-points, 2 steps) on 16 vCPUs (AMD EPYC), summing to 57 s.", "r²SCAN+rVV10 single point with band energies, 3 runs (72 atoms, 18 k-points): from 11 s (bands at 28 k-points) to 21 s (bands at 69 k-points) on 16 vCPUs (AMD EPYC), summing to 46 s.", "Together these used 37 vCPU-minutes."]}}